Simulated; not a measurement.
{"formula": "SrTiO3", "space_group": "R-3c", "property": "point defect", "of": {"defect": "Ti vacancy"}, "method": {"name": "r²SCAN supercell at one k-point, searched from several starting structures in PBEsol, corrected for its size, and set against HSE06's band edges", "program": "VASP 6.6.1, with our DFT code for the band edges and the permittivity, and pydefect 0.10.1 for the correction", "known_error": "This sort of defect wasn't checked systematically, but donors' levels deeper than 0.1 eV were 0.4 eV from measured ones on average, and anion vacancies' 0.6 eV; formation energies were 0.5 eV off for Schottky and Frenkel pairs, nearly all in halides, and a like calculation of neutral oxygen vacancies was 0.8 eV off."}, "notes": ["Charges from +2 to −4 were calculated, in a supercell of 60 atoms whose images lie 9.6 Å apart. There, at one mean-value k-point, away from Γ, VASP relaxed 41 defect structures with PBEsol, and then, with r²SCAN, the best at each charge that the defect held. A relaxation stops, often at its first step in the second functional, once it is predicted to gain under 4 meV more in the first or 8 meV in the second, and that gain is counted. One that runs out of steps may have up to 50 meV left. The size correction (after Kumagai and Oba) uses a static permittivity taken as over 200. In our DFT code's perturbation theory with r²SCAN a polar vibration is imaginary, at 92i cm⁻¹, so the crystal has no static permittivity of its own, and that vibration is taken as real and very soft.", "At a charge of −2 or above, the vacancy's holes can bond the anions around it in many ways. So further starting structures brought those anions together, or moved one towards the empty site. The most promising new structures, if any, were also relaxed in r²SCAN, and count where it finds them clearly lower. A still lower one isn't ruled out.", "Only the nearest neighbours are listed, so longer bonds may be left out. In such a compound of Ti, HSE06's gap may be too wide as well as too narrow, and the levels' depths err with it. The edges' error also passes into the formation energies of charged states, and of those with a shallow or localised carrier.", "The remaining notes are on the crystal's structure and ground state.", "The gap in r²SCAN is typically 20 to 30% too narrow, by our tests."], "caution": "Some of these results are doubtful; see the notes after them.", "structure": {"cell": {"a": 5.526, "c": 13.518}, "sites": [["Sr", "6a", 0, 0, 0.25], ["Ti", "6b", 0, 0, 0], ["O", "18e", 0.4815, 0, 0.25]], "relaxed_in": "r²SCAN", "starting_structure": "a calculated one from the Open Quantum Materials Database"}, "values": {"host_band_gap_eV": 3.4, "stable_charges": [2, 1, -4], "further_charges_may_be_stable": true, "transition_levels": [{"charges": "+2/+1", "above_valence_band_eV": 0.9, "below_conduction_band_eV": 2.5}, {"charges": "+1/-4", "above_valence_band_eV": 1.09, "below_conduction_band_eV": 2.31}], "formation_energy_with_fermi_level_at_valence_band_top_eV": {"+2": 3.36, "+1": 4.26, "0": 5.4, "-1": 6.79, "-2": 8.43, "-4": 9.74}, "formation_energy_with_fermi_level_in_mid_gap_eV": 2.93, "growth_for_these_energies": {"favours_the_defect": "most", "chemical_potentials_from_elements_at_0_K_eV": {"Ti": -8.86}, "in_equilibrium_with": ["O₂ gas at 1000 K and 1 bar", "solid Sr₄Ti₃O₁₀ from the Materials Project"]}, "opposite_growth": {"chemical_potentials_from_elements_at_0_K_eV": {"Ti": -0.28}, "in_equilibrium_with": ["solid Sr₄Ti₃O₁₀ from the Materials Project", "solid Ti₂O from the Materials Project"], "adds_to_formation_energy_eV": 8.58}, "unpaired_electrons": {"+2": 0, "+1": 1, "-4": 0}, "capture_of_a_carrier": {"charge_before": 1, "captures": "electron", "zero_phonon_line_eV": 2.27, "relaxation_energy_eV": 1.12, "mean_phonon_energy_meV": 95, "huang_rhys_factor": 11.8, "classical_barrier_to_nonradiative_capture_eV": 0.29, "emission_peak_if_radiative_eV": 1.15, "emission_width_at_300_K_eV": 0.79}}, "ground_state": {"method": "r²SCAN", "program": "our DFT code", "energy_above_hull_meV_per_atom": 0, "magnetic_order": "none"}, "notes_on_the_results": {"notes": ["By its imaginary polar vibration the perfect crystal would distort at 0 K, and these numbers are for the undistorted form.", "Aligned by the mean electrostatic potential, HSE06's valence-band top lies 0.70 eV below r²SCAN's, and its conduction-band bottom 0.40 eV above r²SCAN's, whose gap is 2.31 eV with the supercell's settings. Unless it is said below, a deep level stays put while those edges move, so its depth changes by that edge's shift.", "The level (+1/−4) takes more than one electron at once (negative U), and there the charge 0 lies 0.04 eV higher, −1 lies 0.34 eV higher, −2 lies 0.88 eV higher and −3 lies 0.59 eV higher with its hole self-trapped (and its self-interaction taken out).", "At a charge of −4, its 6 nearest O (at first 1.96 Å away) move about 0.15 Å outwards. At a charge of +1, with one unpaired electron and 84% of the atoms' spin on three O, one O atom nearby moves 1.5 Å towards the site, and then has 2 O at 1.36 Å. At a charge of +2, one O atom nearby moves 1.9 Å, into the empty site, and then has 2 O at 1.40 to 1.50 Å, while one other O atom moves 1.3 Å, and 4 atoms have between them formed 3 O–O bonds of 1.40 to 1.50 Å.", "At a charge of +1 the defect can capture an electron from the conduction-band bottom, which frees 2.27 eV. The atoms then move, by 2.0 amu^½ Å in mass-weighted distance, and give 1.12 eV to phonons, so the emission peaks at 1.15 eV. Of that relaxation, 0.39 eV is the correction for the cell's size, mostly for the ions' polarisation beyond it. The motion and its forces are only those within the cell. By the forces that set off that motion, the phonons' mean energy is 95 meV, and so the Huang–Rhys factor is 12. That makes the band 0.77 eV wide at half its height in the cold, and 0.79 eV at 300 K. The two states' parabolas cross 0.29 eV up, which is the classical barrier to capture without light. Any error in HSE06's gap passes into these energies. This capture is at the level (+1/0), 1.13 eV above the valence-band top and 2.27 eV below the conduction-band bottom. That isn't among the levels above, since the state at a charge of 0 misses being stable by 0.04 eV where it comes nearest. In that state, one O atom nearby moves 1.6 Å, and then has 2 O at 1.46 Å. Stiff modes rule the phonons' mean energy, so the Huang–Rhys factor is a lower bound. In our tests in GaN, this method's emission peaks were 0.15 to 0.9 eV too low.", "With the Fermi level at the valence-band top, the formation energy is 9.24 eV at a charge of −3. By these runs that charge is never stable.", "O₂ is taken as no richer than at 1000 K and 1 bar, and all else is at 0 K. With the Fermi level less than 0.97 eV below the conduction-band bottom its energy is below zero, so it would form until it had pushed the Fermi level back."]}, "run_times": {"this_property": ["Our DFT code, r²SCAN single point, 2 runs (10 atoms): 6 s (4×4×4 k-mesh) and 6 s (7×7×7 k-mesh) on 4 vCPUs (AMD EPYC).", "Our DFT code, HSE06 single point (10 atoms, 4×4×4 k-mesh): 10 s on 16 vCPUs (AMD EPYC).", "Our DFT code, r²SCAN single point with band energies (10 atoms, 243 k-points, bands at 4 k-points): 7 s on 4 vCPUs (AMD EPYC).", "Our DFT code, r²SCAN DFPT Γ-point phonons, permittivity and Born charges with their ground state (10 atoms, 5×5×5 k-mesh, further k-points of its own for the field's response): 19 s on 16 vCPUs (AMD EPYC).", "pydefect, finite-size charge corrections, 42 runs: 2 to 3 s each on 4 vCPUs, summing to 93 s.", "Its runs, timed or not, include those on the perfect crystal, and any on an element, but not those behind its hull of competing phases."]}}